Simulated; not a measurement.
{"film": "amorphous InGaZnO₄ of low density (5.24 g/cm³)", "defect": "an oxygen vacancy", "method": "Plane-wave PAW DFT in VASP 6.6.1, with the potentials In_d, Ga_d_GW, Zn, O and H, at 450 eV, in a periodic amorphous cell of about 72 metal atoms, made self-consistent at the one k-point (¼, ¼, ¼). Each run begins with a rough one in PBEsol, which in a charged cell gives a BRMIX warning, as it starts from neutral atoms. Every run is a single point at a structure that r²SCAN relaxed in our DFT code, in a cell that a learned potential had quenched. A defect's structure is a minimum from a search about one site. It needn't be the lowest there, nor its charge the stable one. The cell has one defect for about 100 O, and a uniform background cancels any charge. Its O are matched to the perfect film's by the least movement, which also names any vacant site, and a distance from the defect is from the nearest of that site and its H. r²SCAN and LAK are meta-GGAs, and HSE06 is a screened hybrid. A shift is a core electron's binding energy, as XPS sees it, less its element's mean in the perfect cell. An initial-state shift has no hole, and is that of the depth of r²SCAN's 1s level, for the metals too. A shift with the hole comes from the cost in total energy of taking an electron from one atom's O 1s, In 3d, Ga 2p or Zn 2p shell and out of the cell, while the valence electrons relax, without spin, and the atoms and the other core electrons are held. That cost less the 1s level's depth is set against its mean over eight O, or two atoms of that metal, drawn at random from the perfect cell, and the difference is added to the initial-state shift. A defect's cell is aligned with the perfect one on the levels of the half of the atoms that lie furthest from the defect. The atoms described are any hydroxyl's O, the nearest metal to any H on metal and, where electrons are trapped, the nearby metal or pair of metals whose spheres gain most s electrons in r²SCAN. Beside an H, those must also match the metals that hold the electrons in our DFT code. If that leaves no O or no metal, the most changed one is added, which is that within 4 Å whose 1s level the defect moves most, up or down. In, Ga and Zn count as bonded to O within 2.65, 2.35 and 2.5 Å, and to H within 2.45, 2.2 and 2.25, and H to O within 1.3.", "film's_making": "The film is modelled by 8 cubic, periodic and stoichiometric cells of 168 atoms, with no surface and no hydrogen of their own. A learned potential cooled each from a melt, at 10 K/ps from 1,900 to 700 K, in a swollen box that it then released, which left it less dense, with wider voids. r²SCAN relaxed the cells to zero pressure, though a cube keeps a shear stress of about 1 GPa, and aged them: it put a vacancy (neutral, and +2) or a proton at each O, or a hydride beside each metal atom, relaxed, undid that and relaxed again, and kept any form that was over 0.04 eV lower with no O–O or metal–metal bond. A wider search can still find lower ones. A sputtered or ALD film isn't made so, and its structure may differ.", "known_errors": "An initial-state shift can have the wrong sign beside a defect: in our first 450 or so defects, r²SCAN's hole added 0.4 to 1.0 eV at a hydroxyl, and took 0.3 to 1.0 eV from a metal with trapped electrons, 0.2 ± 0.1 from a hydride's metal and 0.1 ± 0.2 from an O beside a vacancy. Beside a charged defect that was alone, with no free carriers, the shifts would be roughly 0.2 eV higher for each positive charge and lower for each negative one, which can be 100% of them, and that isn't added. The few drawn atoms leave the zero of the shifts with a hole unsure by about 0.04 eV, or 8% of a shift of 0.5 eV. In five defects' cells, a cutoff of 600 eV or four k-points moved r²SCAN's shifts by at most 0.01 eV, or 2% of their mean size. Between gases, such shifts were within about 5% of those of PySCF with all electrons, though each metal had only two or three gases. No larger cell was tried, and no second code has repeated a film.", "lab_check": "Against hydroxyls' measured O 1s shifts in eight crystalline hydroxides and oxyhydroxides, r²SCAN's were 14% (0.16 eV) off on average, mostly too small, which passes our bar of 25%. LAK's and HSE06's were 12% off. In amorphous InGaZnO₄, ZnGa₂O₄ and ZnAl₂O₄, seven separations of O 1s from a metal's line, less the same in that metal's own oxide, were 92% (0.23 eV) off in r²SCAN, which misses that bar, though the sources themselves scatter by 0.1 to 0.3 eV. The shifts of metal–metal bonds in GaSe and InSe had the right sign and were 33% too small, but are too few for a test. No shift at a vacancy or a hydride was checked.", "series": "XPS shifts: oxygen vacancies in amorphous InGaZnO₄ of low density (5.24 g/cm³)", "cell": {"name": "cell 2, site 87", "atoms_with_no_defect": "In24 Ga24 Zn24 O96", "side_Å": 13.11, "film's_density_g/cm³": 5.24}, "charge": "0", "metals_about_the_vacant_site_in_the_perfect_film": "In2Zn", "atoms_within_4_Å_of_the_defect_or_described_below,_by_their_numbers_in_this_cell,_xyz_in_Å": "the vacant site: 0.00 0.00 0.00; In 1: -1.49 -0.28 0.64; In 0: 0.57 1.65 -0.12; Zn 63: -0.06 -1.05 -1.98; O 102: -1.33 -1.98 -0.78; O 140: 1.45 0.25 -2.28; O 81: -1.30 0.43 -2.56; O 132: -0.61 -0.39 2.90; O 101: 1.93 -0.18 2.27; O 124: -1.19 2.91 -0.64; Ga 28: 0.89 -1.63 2.63; Zn 64: 0.67 1.15 2.98; O 104: 0.79 -2.91 1.37; O 127: 0.99 2.66 1.71; O 164: 3.04 1.61 -0.10; O 77: -3.09 1.19 1.25; O 122: 1.24 2.81 -1.85; O 158: -2.46 -1.82 1.85; Zn 51: -0.52 -3.55 0.08; Zn 50: -2.45 1.94 -2.11; Ga 24: 2.96 1.32 -1.95; In 14: 0.26 1.66 -3.43", "atoms": [{"line": "O 1s of atom 102", "is": "the most changed O within 4 Å", "neighbours_(and_how_many_O_each_metal_has)": "Zn at 1.96 Å (4 O), Zn at 1.98 Å (4 O), In at 2.19 Å (6 O), In at 2.22 Å (4 O)", "from_the_defect_Å": 2.51, "in_the_perfect_film": "Zn at 1.93 Å (4 O), In at 2.10 Å (6 O), Zn at 2.11 Å (5 O), In at 2.16 Å (5 O)", "moved_from_there_Å": 0.22, "initial-state_shift_in_r²SCAN_eV": 0.15, "of_which_the_change_from_the_perfect_film_eV": 0.46, "shift_with_the_hole_eV": {"r²SCAN": -0.2, "LAK": -0.25, "HSE06": -0.24}}, {"line": "In 3d of atom 1", "is": "a metal with a share of the trapped electrons", "neighbours": "O at 2.19, 2.22, 2.25 and 2.42 Å; nearest metal In at 2.93 Å", "from_the_defect_Å": 1.65, "in_the_perfect_film": "O at 2.05, 2.13, 2.16, 2.19 and 2.30 Å; nearest metal Zn at 2.99 Å", "moved_from_there_Å": 0.54, "s_electrons_gained_in_r²SCAN": 0.14, "initial-state_shift_in_r²SCAN_eV": 0.68, "of_which_the_change_from_the_perfect_film_eV": 0.53, "shift_with_the_hole_eV": {"r²SCAN": 0.08, "LAK": 0.13, "HSE06": 0.04}}, {"line": "In 3d of atom 0", "is": "a metal with a share of the trapped electrons", "neighbours": "O at 2.14, 2.18, 2.22 and 2.47 Å; nearest metal In at 2.93 Å", "from_the_defect_Å": 1.75, "in_the_perfect_film": "O at 2.04, 2.08, 2.13, 2.19 and 2.28 Å; nearest metal Ga at 3.04 Å", "moved_from_there_Å": 0.3, "s_electrons_gained_in_r²SCAN": 0.08, "initial-state_shift_in_r²SCAN_eV": 0.31, "of_which_the_change_from_the_perfect_film_eV": 0.55, "shift_with_the_hole_eV": {"r²SCAN": -0.28, "LAK": -0.27, "HSE06": -0.33}}], "other_atoms_within_4_Å": {"columns": "the atom (and its neighbours), its distance from the defect in Å, its initial-state shift in r²SCAN, and the change in that from the perfect film, in eV", "rows": ["Zn 63 (4 O, was 5 O) 2.24 0.08 0.53", "O 140 (InGaZn, was InGaZn2) 2.72 -0.37 0.08", "O 81 (In2Zn2) 2.90 -0.18 0.10", "O 132 (InGa2Zn, was Ga2Zn) 2.99 0.60 0.32", "O 101 (Ga2Zn) 2.99 -0.02 0.24", "O 124 (In3Zn) 3.21 -0.40 -0.11", "Ga 28 (4 O) 3.22 0.12 0.21", "Zn 64 (4 O) 3.26 0.29 0.20", "O 104 (Ga2Zn) 3.31 0.15 0.12", "O 127 (In2Zn2) 3.32 -0.14 -0.04", "O 164 (InGa2Zn) 3.44 -0.40 -0.19", "O 77 (In2Zn2) 3.54 0.43 -0.13", "O 122 (In3Ga, was In3) 3.58 -0.39 -0.07", "O 158 (InGa2) 3.58 0.07 0.00", "Zn 51 (4 O) 3.59 -0.25 0.14", "Zn 50 (5 O) 3.76 0.04 -0.09", "Ga 24 (5 O, was 4 O) 3.78 -0.05 -0.06", "In 14 (6 O) 3.82 0.01 0.15"]}, "initial-state_shifts_in_r²SCAN_of_the_cell's_95_O": {"mean_change_from_the_perfect_film_of_the_12_within_4_Å_eV": 0.07, "greatest_eV": {"here": 0.99, "at_the_same_sites_in_the_perfect_film": 0.97}, "number_over_+0.8_eV": {"here": 1, "at_the_same_sites_in_the_perfect_film": 1}}, "mean_seconds_for_one_hole_on_16_vCPUs,_with_the_last_two_starting_from_r²SCAN's_orbitals": {"the start in PBEsol": 230, "r²SCAN": 398, "LAK": 466, "HSE06": 2399}, "run_times": ["r²SCAN ground state, with core levels and field gradients, in VASP, 2 runs (167 to 168 atoms): 730 to 1,088 s each on 16 vCPUs (AMD EPYC).", "single points with a core hole in r²SCAN, then LAK, then HSE06, in VASP, 3 runs (167 atoms): 3,360 to 3,582 s each on 16 vCPUs (AMD EPYC, Intel Xeon).", "LAK ground state, with core levels and field gradients, in VASP (167 atoms): 947 s on 16 vCPUs (Intel Xeon).", "HSE06 ground state, with core levels and field gradients, in VASP (167 atoms): 4,087 s on 16 vCPUs (AMD EPYC)."]}